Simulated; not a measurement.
{"formula": "ZrTa2Al4", "space_group": "I4/mmm", "property": "electron–phonon coupling and superconductivity", "method": {"name": "Harmonic phonons and their coupling to the electrons by linear response in PBEsol, with spin–orbit coupling, and then the isotropic Eliashberg equations, with an assumed μ* of 0.13, the conventional value (arXiv:cond-mat/9604124), which we take at the phonons' root mean square energy", "program": "dft", "known_error": "In our tests on 11 heavy superconductors it gave 0.4 to 3.4 times the measured transition temperatures, and typically 0.8 times."}, "notes": ["The mesh of phonons stands for a supercell 16 Å wide. The electrons' smearing of 0.4 eV, with which the phonons were calculated, can hide a weak charge-density wave. For the sums over the Fermi surface, the phonons and their coupling were interpolated onto a much denser mesh.", "A transition temperature of zero means that none was found down to 0.1 K.", "It's in PBEsol since we don't run r²SCAN's linear response with spin–orbit coupling."], "caution": "Some of these results are doubtful; see the notes after them.", "structure": {"cell": {"a": 6.721, "c": 5.399}, "sites": [["Zr", "2a", 0, 0, 0], ["Ta", "4d", 0, 0.5, 0.25], ["Al", "8h", 0.3047, 0.3047, 0]], "relaxed_in": "r²SCAN", "starting_structure": "a calculated one from the Alexandria database"}, "values": {"electron_phonon_coupling_lambda": 0.14, "lambda_by_the_element_that_moves": {"Zr": 0.03, "Ta": 0.06, "Al": 0.05}, "three_lowest_branches_share_of_lambda_percent": 28, "most_strongly_coupled_share_of_the_zone_that_gives_half_of_lambda_percent": 24, "superconducting_temperature_K": 0.0, "superconducting_temperature_at_other_mu_star_K": {"0.10": 0, "0.16": 0}, "superconducting_temperature_anisotropic_K": 0.0, "sommerfeld_coefficient_with_phonon_enhancement_mJ_per_K2_per_mol_of_formula_units": 3.8, "states_of_both_spins_at_fermi_level_per_eV_per_atom": 0.2, "plasma_energy_eV": 1.8, "root_mean_square_fermi_speed_1e6_m_per_s": 0.32, "coupling_weighted_logarithmic_mean_phonon_energy_meV": 18, "coupling_weighted_root_mean_square_phonon_energy_meV": 22, "lambda_times_mean_square_phonon_energy_meV2": 69, "phonon_energy_below_which_half_of_lambda_lies_meV": 15, "highest_phonon_energy_meV": 53}, "ground_state": {"method": "r²SCAN", "program": "dft", "energy_above_hull_meV_per_atom": 28, "magnetic_order": "none"}, "notes_on_the_results": {"notes": ["The values aren't for the structure given, but for the one to which it relaxes again in PBEsol without spin–orbit coupling, where its volume is 1.2% smaller.", "The density of states is averaged over much less than 0.1 eV, and a mean over that range differs from it.", "With an eighth of the points on the mesh for the Fermi surface, λ comes out 7% higher. The density of states on the mesh for the Fermi surface is 4% below the converged one, so λ is probably about as much too low. The figure that is given for the states at the Fermi level is the converged one, and not the mesh's. The phonons' own mesh wasn't refined. The phonons were calculated directly at none of the wavevectors that would double the primitive cell, so an instability there could be missed."]}, "run_times": {"this_property": ["PBEsol single point, 2 runs (7 atoms): 6 s (96 k-points) and 10 s (9×9×9 k-mesh) on 4 vCPUs (AMD EPYC).", "PBEsol relaxation (7 atoms, 7×7×7 k-mesh, 5 steps): 9 s on 4 vCPUs (AMD EPYC).", "PBEsol+SOC DFPT electron–phonon coupling with its ground state, Boltzmann resistivity and Eliashberg equations (7 atoms, 6×6×6 k-mesh, 3×3×3 q-mesh, 16×16×16 fine k- and q-mesh): 4.4 h on 60 vCPUs (Intel Xeon).", "Together these used 264 vCPU-hours."]}}